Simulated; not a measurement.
{"formula": "Sr2Au7Ga", "space_group": "P-4m2", "property": "optical response and colour of a metal", "method": {"name": "r²SCAN", "program": "dft", "known_error": "In our tests on 21 metals, its reflectance near 633 nm missed the measured one by 4 percentage points in the median, but by 19 to 28 in copper, TiN and AuAl₂, and in an earlier test by 38 in VN."}, "notes": ["The spectrum is that of independent particles, without local fields or spin–orbit coupling. The free electrons' damping isn't calculated, but taken as 0.1 eV. The transitions between bands are smeared by 0.1 eV, and their lifetimes, which would smooth peaks and dips, are left out.", "A reflectance is a flat surface's at normal incidence, and the colour is that of its mirror reflection in daylight. They and ε are means over polarisations. The film is free-standing and has that mean ε, and the sunlight is AM1.5G. The sphere is far smaller than the wavelength, and a value for a range is a mean over photon energy.", "r²SCAN puts the filled d bands of Au too high, so any transitions from them begin too low, in a true metal by some tenths of an eV.", "The lowest plasmon is taken as the first energy at which ε₁ rises through zero with an ε₂ under 2, or under 5 if that zero is sharp."], "structure": {"cell": {"a": 4.226, "c": 12.554}, "sites": [["Sr", "2g", 0, 0.5, 0.2464], ["Au", "1a", 0, 0, 0], ["Au", "1b", 0.5, 0.5, 0], ["Au", "1c", 0.5, 0.5, 0.5], ["Au", "2g", 0, 0.5, 0.639], ["Au", "2g", 0, 0.5, 0.8526], ["Ga", "1d", 0, 0, 0.5]], "relaxed_in": "r²SCAN", "starting_structure": "a calculated one from the Alexandria database"}, "values": {"unscreened_plasma_energy_of_free_electrons_eV": 4.43, "least_unscreened_plasma_energy_over_polarisations_eV": 4.3, "polarisation_of_plasmon_and_onset": "none, as they are those of the mean ε", "lowest_plasmon_eV": null, "interband_onset_eV": null, "reflectance_percent": {"450 nm": 43, "550 nm": 56, "633 nm": 67, "650 nm": 67}, "permittivity_at_633_nm": {"ε1": -9.7, "ε2": 10}, "interband_ε2": {"0.5 eV": 90, "0.75 eV": 64, "1 eV": 33, "1.25 eV": 21, "1.5 eV": 14, "2 eV": 9.0, "3 eV": 7.4, "5 eV": 5.5}, "plasmonic_quality_−ε1/ε2_at_633_nm": 0.96, "colour_CIELAB": {"L*": 80, "a*": 3, "b*": 14, "C*": 14}, "sunlight_absorbed_by_an_opaque_piece_percent": 34, "daylight_through_a_10_nm_film_percent": 44, "width_of_hyperbolic_range_eV": 0.0, "absorption_of_a_small_sphere_in_water_um2_per_um3": {"400 to 700 nm": 30, "700 to 1350 nm": 5.0}, "mean_interband_ε2_from_800_to_2500_nm": 41}, "ground_state": {"method": "r²SCAN", "program": "dft", "energy_above_hull_meV_per_atom": 73, "magnetic_order": "none"}, "notes_on_the_results": {"notes": ["The free electrons' plasma energy is 4.43 eV (4.3 across c and 4.7 along c). The mean ε₁ first rises through zero at 7.26 eV, but with an ε₂ of 2.6 that is too damped to count as a plasmon. With such a loss a zero counts only if its width is under a fifth of its energy, and this one's width is 5.91 eV. The mean ε has no plasmon up to 23 eV.", "The mean ε₂ of the transitions between bands is already over 1 at 0.3 eV, the lowest energy that is looked at, so no onset is given.", "At 633 nm, depending on the polarisation, it reflects 64% across c and 71% along c, a contrast of 7 points.", "The absorption of a small sphere of it in water has no strong, clear peak between 0.5 and 5 eV, but rises to 80 μm² per μm³ by 5 eV. The sphere's plasmon needs ε₁ near −3.5 and a small ε₂.", "From 3.52 eV to 4.17 eV, ε₁ is negative for one polarisation and positive for another, and that is the widest of several such stretches. But to count as hyperbolic it has to be larger in size than ε₂ in both, and no such range is 0.05 eV wide. Within that stretch it comes nearest at 3.90 eV, where ε is −0.80 + 5.7i across c and 0.76 + 6.7i along c."]}, "run_times": {"this_property": ["r²SCAN single point with independent-particle optics (10 atoms, 256 k-points, 128-point k-mesh for the optics, 161 bands, k·p interpolation between the k-points): 2.0 min on 4 vCPUs (Intel Xeon)."]}}